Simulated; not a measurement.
{"formula": "Sc8Mo", "space_group": "I4/mmm", "property": "plasma frequency and Fermi velocity", "method": {"name": "r²SCAN", "program": "The DFT code and BoltzTraP2 26.3.1", "known_error": "In our tests on 28 metals, its plasma frequencies missed the measured ones by 13% in the median and were mostly too high, most of all in the magnets Fe and FeSn, at 1.7 and 2.6 times the measured."}, "notes": ["BoltzTraP2 interpolated the bands from 891 irreducible k-points. The sums over the Fermi surface are at 300 K, without spin–orbit coupling. The plasma frequency is Drude's, unscreened. All electrons are taken to have one mean free path λ, which isn't calculated. Correlations that make electrons heavier are left out.", "These are the figures of the magnetic order that is given, and can change much with that order.", "The remaining notes are on the crystal's structure and ground state.", "r²SCAN can give a metal moments that are too large, or that the real one lacks, and can choose the wrong order."], "caution": "The crystal's structure or ground state is in some doubt; see the notes after the results.", "structure": {"cell": {"a": 9.428, "c": 4.705}, "sites": [["Sc", "8h", 0.3436, 0.3436, 0], ["Sc", "8i", 0.3182, 0, 0], ["Mo", "2a", 0, 0, 0]], "relaxed_in": "r²SCAN", "starting_structure": "a calculated one from the Alexandria database"}, "values": {"plasma_frequency_eV": 1.66, "rms_fermi_velocity_1e5_m_per_s": 1.56, "resistivity_times_mean_free_path_1e-16_ohm_m2": 30.0, "lowest_plasma_frequency_eV": 1.49, "highest_plasma_frequency_eV": 1.94, "resistivity_times_mean_free_path_along_best_axis_1e-16_ohm_m2": 22.3, "resistivity_times_mean_free_path_along_worst_axis_1e-16_ohm_m2": 36.3}, "ground_state": {"method": "r²SCAN", "program": "dft", "energy_above_hull_meV_per_atom": 141, "magnetic_order": "antiferromagnetic", "kind_of_order_is_decided_in_this_method": false}, "notes_on_the_results": {"notes": ["The plasma frequency is 1.49 eV in the ab plane and 1.94 along c, with a root mean square of 1.66. On their own k-mesh, these sums have 1.00 states per eV and atom at the Fermi level.", "The resistivity times λ is 36.3 × 10⁻¹⁶ Ω m² in the ab plane and 22.3 along c, with a harmonic mean of 30.0.", "The remaining notes are on the crystal's structure and ground state.", "The magnetic order is undecided, since the lowest states are too close to rank with confidence."]}, "run_times": {"this_property": ["r²SCAN single point with band energies, 10 runs (18 atoms, 324 k-points, spin-polarised): from 44 s (bands at 64 k-points) to 4.3 min (bands at 446 k-points) on 16 vCPUs, summing to 19 min.", "BoltzTraP2, band interpolation and Boltzmann transport, 5 runs (18 atoms): from 5 s (40 bands, 30 irreducible k-points) to 18 s (42 bands, 891 irreducible k-points) on 4 vCPUs (Intel Xeon), summing to 44 s.", "Together these used 5.1 vCPU-hours."]}}